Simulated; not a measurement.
{"formula": "K2Bi(IO3)5", "space_group": "Aem2", "property": "electric field gradients and quadrupole couplings", "method": {"name": "r²SCAN", "program": "dft", "known_error": "In our tests on 74 crystals, 83 quadrupole couplings of various elements lay typically 10% from the measured ones, and within 25% four times in five, though small ones can be far off."}, "notes": ["The gradients are for atoms at rest. Vzz is the tensor's principal value of largest size. A coupling is the size of eQVzz/h, for the isotope's tabulated quadrupole moment Q (Stone, IAEA, INDC(NDS)-0833, 2021, and for Bi arXiv:2503.19488). A site's number counts its element's sites in the structure's order. The gradients are calculated with harder PAW data than usual, which can change the gradients at elements other than Bi by about a tenth.", "Spin–orbit coupling is left out, which can move the gradients at and beside Bi and I. In our tests it moved some heavy elements' by next to nothing, and Bi's in Bi₂Se₃ by over half.", "The remaining notes are on the crystal's structure and ground state.", "With spin–orbit coupling a gap in r²SCAN is usually too narrow, so it needn't be nearer the real one than the gap without."], "caution": "The crystal's structure or ground state is in some doubt; see the notes after the results.", "values": {"sites": {"K1": {"Vzz_1e21_V_per_m2": 1.86, "asymmetry": 0.13, "isotope": "39K", "quadrupole_coupling_size_MHz": 2.71, "highest_NQR_line_MHz": 1.36}, "K2": {"Vzz_1e21_V_per_m2": 1.43, "asymmetry": 0.67, "isotope": "39K", "quadrupole_coupling_size_MHz": 2.08, "highest_NQR_line_MHz": 1.12}, "Bi": {"Vzz_1e21_V_per_m2": -8.71, "asymmetry": 0.64, "Vzz_axis": "towards a neighbouring O", "isotope": "209Bi", "quadrupole_coupling_size_MHz": 88.9, "highest_NQR_line_MHz": 14.3}, "I1": {"Vzz_1e21_V_per_m2": -53.0, "asymmetry": 0.01, "isotope": "127I", "quadrupole_coupling_size_MHz": 882, "highest_NQR_line_MHz": 265}, "I2": {"Vzz_1e21_V_per_m2": -56.2, "asymmetry": 0.1, "isotope": "127I", "quadrupole_coupling_size_MHz": 935, "highest_NQR_line_MHz": 280}, "I3": {"Vzz_1e21_V_per_m2": -57.6, "asymmetry": 0.29, "isotope": "127I", "quadrupole_coupling_size_MHz": 958, "highest_NQR_line_MHz": 283}, "O1": {"Vzz_1e21_V_per_m2": 12.2, "asymmetry": 0.07, "isotope": "17O", "quadrupole_coupling_size_MHz": 7.54, "highest_NQR_line_MHz": 2.26}, "O2": {"Vzz_1e21_V_per_m2": 13.7, "asymmetry": 0.2, "isotope": "17O", "quadrupole_coupling_size_MHz": 8.5, "highest_NQR_line_MHz": 2.53}, "O3": {"Vzz_1e21_V_per_m2": 14.4, "asymmetry": 0.08, "isotope": "17O", "quadrupole_coupling_size_MHz": 8.9, "highest_NQR_line_MHz": 2.67}, "O4": {"Vzz_1e21_V_per_m2": 13.5, "asymmetry": 0.11, "isotope": "17O", "quadrupole_coupling_size_MHz": 8.39, "highest_NQR_line_MHz": 2.51}, "O5": {"Vzz_1e21_V_per_m2": 15.0, "asymmetry": 0.23, "isotope": "17O", "quadrupole_coupling_size_MHz": 9.28, "highest_NQR_line_MHz": 2.75}, "O6": {"Vzz_1e21_V_per_m2": 13.9, "asymmetry": 0.24, "isotope": "17O", "quadrupole_coupling_size_MHz": 8.59, "highest_NQR_line_MHz": 2.55}, "O7": {"Vzz_1e21_V_per_m2": 12.9, "asymmetry": 0.43, "isotope": "17O", "quadrupole_coupling_size_MHz": 8.0, "highest_NQR_line_MHz": 2.32}, "O8": {"Vzz_1e21_V_per_m2": 13.9, "asymmetry": 0.22, "isotope": "17O", "quadrupole_coupling_size_MHz": 8.61, "highest_NQR_line_MHz": 2.56}}}, "structure": {"cell": {"a": 8.233, "b": 23.176, "c": 8.225}, "sites": [["K", "4a", 0, 0, 0], ["K", "4c", 0.4916, 0.25, 0.0097], ["Bi", "4b", 0.5, 0, 0.4302], ["I", "4c", 0.0498, 0.25, 0.4769], ["I", "8d", 0.2432, 0.1361, 0.7809], ["I", "8d", 0.2654, 0.1055, 0.2683], ["O", "4c", 0.0968, 0.25, 0.6948], ["O", "8d", 0.0624, 0.0778, 0.2456], ["O", "8d", 0.1883, 0.192, 0.4229], ["O", "8d", 0.197, 0.1679, 0.9778], ["O", "8d", 0.286, 0.0634, 0.8538], ["O", "8d", 0.3039, 0.0794, 0.4761], ["O", "8d", 0.381, 0.0423, 0.1875], ["O", "8d", 0.4451, 0.166, 0.7566]], "relaxed_in": "r²SCAN", "starting_structure": "a measured one from the Crystallography Open Database"}, "ground_state": {"method": "r²SCAN", "program": "dft", "energy_above_hull_meV_per_atom": 0, "magnetic_order": "none"}, "notes_on_the_results": {"notes": ["By Löwdin's projections, Bi's p orbital along the axis of Vzz holds 0.50 electrons, and the two across it 0.48 each on average. These counts move charge from anions to cations, so they compare only between sites with like neighbours, and to about 0.03 electron. In our tests an imbalance of under 0.2 electron followed the gradient poorly.", "The remaining notes are on the crystal's structure and ground state.", "The ground state's band edges weren't searched for again with spin–orbit coupling, so its gap with that may be too wide.", "Without spin–orbit coupling, a wide gap in r²SCAN of an oxide of Bi is typically within about 10% of the measured edge of absorption."]}, "run_times": {"this_property": ["r²SCAN single point with electric field gradients (46 atoms, 75 k-points, 800 eV cutoff): 1.8 min on 16 vCPUs (AMD EPYC).", "r²SCAN single point (46 atoms, 75 k-points): 78 s on 16 vCPUs (AMD EPYC).", "Together these used 49 vCPU-minutes."]}}